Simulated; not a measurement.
{"formula": "Ti3V5O16", "space_group": "Cm", "property": "band gap and magnetic moments under pressure", "method": {"name": "r²SCAN+U (U = 1.4 eV on Ti and 1 eV on V), from cells of slightly less and more volume with the shape and atoms relaxed, at 0 K", "program": "dft", "known_error": "In our tests of r²SCAN on nine mostly stiff crystals without moments, the gap's dE/d ln V was on average 1.0 eV from the measured one and its dE/dP 7 meV per GPa, though a soft crystal's error per GPa can be many times that, and those tests say nothing of a magnet's slopes."}, "notes": ["The remaining notes are on the crystal's structure and ground state.", "r²SCAN+U can choose the wrong magnetic order, or give one to a crystal that really has none.", "A U can give moments to a compound with one d electron that really has none, as it does the metal SrVO₃, and VO₂, whose ions really pair."], "caution": "Some of these results are doubtful; see the notes after them.", "structure": {"cell": {"a": 10.065, "b": 5.903, "c": 8.844, "beta": 90.06}, "sites": [["Ti", "2a", 0, 0, 0], ["Ti", "4b", 0.0727, 0.2489, 0.4904], ["V", "2a", 0.3281, 0, 0.4883], ["V", "2a", 0.4974, 0, 0.2101], ["V", "2a", 0.8193, 0, 0.7108], ["V", "4b", 0.2522, 0.2495, 0.9837], ["O", "2a", 0.1586, 0, 0.3869], ["O", "2a", 0.1657, 0, 0.8862], ["O", "2a", 0.3439, 0, 0.095], ["O", "2a", 0.4938, 0, 0.603], ["O", "2a", 0.6345, 0, 0.3569], ["O", "2a", 0.6857, 0, 0.8599], ["O", "2a", 0.8321, 0, 0.1004], ["O", "2a", 0.989, 0, 0.5984], ["O", "4b", 0.0855, 0.2564, 0.0951], ["O", "4b", 0.2491, 0.2583, 0.5955], ["O", "4b", 0.398, 0.2876, 0.8613], ["O", "4b", 0.4197, 0.2086, 0.3596]], "relaxed_in": "r²SCAN+U (U = 1.4 eV on Ti and 1 eV on V)", "starting_structure": "a calculated one from the Alexandria database"}, "values": {"gap_slope_with_pressure_meV_per_GPa": -3.0, "gap_slope_with_log_volume_eV": 0.41, "least_direct_gap_slope_with_log_volume_eV": 0.49, "log_moment_slope_with_log_volume": 0.45, "hydrostatic_bulk_modulus_GPa": 139}, "ground_state": {"method": "r²SCAN+U", "program": "dft", "energy_above_hull_meV_per_atom": 124, "band_gap_eV": 0.72, "magnetic_order": "ferromagnetic"}, "notes_on_the_results": {"notes": ["With 2% less and more volume (steps of 0.02 in ln V), and the shape and atoms relaxed, in the same magnetic order, the pressure changes by +2.95 and −2.60 GPa, which is a bulk modulus of 139 GPa. Each 1% of volume changes a by 0.27%, b by 0.24% and c by 0.50%, and the angles too.", "The r²SCAN+U gap changes by −11 meV when squeezed and by +5 meV when stretched, so dE/d ln V is 0.41 eV and dE/dP is −3.0 meV per GPa. The two sides differ, so that slope is rough.", "The least direct gap changes by −13 meV when squeezed and by +7 meV when stretched, so its dE/d ln V is 0.49 eV and its dE/dP is −3.5 meV per GPa. The two sides differ, so that slope is rough.", "The integral of the spin density's size, which is 0.26 μB per atom, changes by −0.87% when squeezed and by +0.91% when stretched, so d ln m/d ln V is 0.45. The net moment doesn't change.", "Its elastic constants didn't settle whether the structure is mechanically stable, and these results are for it with its symmetry kept.", "A slope of under 1 eV in the volume is within the method's error, so even its sign is unsure.", "The remaining notes are on the crystal's structure and ground state.", "Started from a learned potential's guess instead, DFT relaxes the crystal into another form, with space group P1 and 11.05 Å³ per atom, which is 6 meV per atom lower, and which the energy above the hull doesn't count."]}, "run_times": {"this_property": ["r²SCAN+U relaxation in a fixed cell, 7 runs (24 atoms, 180 k-points, spin-polarised): from 75 s (2 steps) to 5.1 min (8 steps) on 16 vCPUs (AMD EPYC), summing to 25 min.", "r²SCAN+U single point with band energies, 3 runs (24 atoms, 180 k-points, spin-polarised): from 56 s to 64 s (both of those: bands at 61 k-points) on 16 vCPUs (AMD EPYC), summing to 3.0 min.", "Together these used 7.4 vCPU-hours."]}}